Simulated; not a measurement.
{"formula": "Cd2V2O7", "space_group": "P-1", "property": "spin–orbit splittings at the band edges", "method": {"name": "r²SCAN with spin–orbit coupling", "program": "dft", "known_error": "In our tests on 11 semiconductors with no atom heavier than tellurium, r²SCAN's split-off energies were typically 5% under the measured ones (in Carrier and Wei, arXiv:cond-mat/0403409), while its gaps are usually too narrow, and its spin splittings have had only one test against measurement (Sakano et al., arXiv:1205.3005)."}, "notes": ["The bands, and so the gap, were made self-consistent with spin–orbit coupling, with no atom moved.", "The crystal has an inversion, which with time reversal keeps every level twofold, so no band's spins are split.", "Coordinates of k are in the reciprocal axes of the conventional cell.", "The remaining notes are on the crystal's structure and ground state.", "A real form can lie above another if it is made at high pressure or temperature. DFT can also misrank two forms, as r²SCAN puts rutile above anatase, and hcp Co above bcc.", "In our tests on thirteen oxides of pentavalent V, the gap in r²SCAN was from 13% narrower than the measured one to 30% wider, and more often wider."], "structure": {"cell": {"a": 6.591, "b": 6.902, "c": 7.009, "alpha": 83.19, "beta": 63.95, "gamma": 79.79}, "sites": [["Cd", "2i", 0.2421, 0.339, 0.3367], ["Cd", "2i", 0.2508, 0.968, 0.7436], ["V", "2i", 0.228, 0.4554, 0.8439], ["V", "2i", 0.2903, 0.8356, 0.2418], ["O", "2i", 0.0505, 0.4145, 0.1319], ["O", "2i", 0.1383, 0.9562, 0.1095], ["O", "2i", 0.1396, 0.6681, 0.4181], ["O", "2i", 0.2711, 0.2945, 0.666], ["O", "2i", 0.3447, 0.006, 0.3755], ["O", "2i", 0.3812, 0.6451, 0.7455], ["O", "2i", 0.4577, 0.29, 0.9342]], "relaxed_in": "r²SCAN", "starting_structure": "a measured one from the Crystallography Open Database"}, "values": {"r²SCAN_gap_without_the_coupling_eV": 2.97, "r²SCAN_gap_with_the_coupling_eV": 2.97, "valence_top_at": "zone-boundary point k = (0, 0.5, 0.5)", "conduction_bottom_at": "near k = (0.29, −0.38, 0)", "valence_spin_splitting_meV": 0, "valence_spin_splitting_coefficient_α_eV_Å": 0, "conduction_spin_splitting_meV": 0, "conduction_spin_splitting_coefficient_α_eV_Å": 0}, "ground_state": {"method": "r²SCAN", "program": "dft", "energy_above_hull_meV_per_atom": 6, "magnetic_order": "none"}, "notes_on_the_results": {"notes": ["Without the coupling, neither edge is a threefold level that lies clear of the other bands, so no split-off energy is given.", "The remaining notes are on the crystal's structure and ground state.", "The crystal lies 6 meV per atom above another structure of this formula, one from the Materials Project in space group C2/m."]}, "run_times": {"this_property": ["r²SCAN+SOC single point with band energies (22 atoms, 36 k-points, with a search for the band edges over many further k-points): 20 s on 16 vCPUs (AMD EPYC)."]}}